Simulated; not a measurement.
{"formula": "In7GaSn4", "space_group": "C2/m", "property": "electric field gradients and quadrupole couplings", "method": {"name": "r²SCAN", "program": "dft", "known_error": "In our tests on 74 crystals, 83 quadrupole couplings of various elements lay typically 10% from the measured ones, and within 25% four times in five, though small ones can be far off."}, "notes": ["The gradients are for atoms at rest. Vzz is the tensor's principal value of largest size. A coupling is the size of eQVzz/h, for the isotope's tabulated quadrupole moment Q (Stone, IAEA, INDC(NDS)-0833, 2021). A site's number counts its element's sites in the structure's order.", "Spin–orbit coupling is left out, which can move the gradients at and beside In and Sn. In our tests it moved some heavy elements' by next to nothing, and Bi's in Bi₂Se₃ by over half.", "The remaining notes are on the crystal's structure and ground state.", "r²SCAN puts grey tin, the reference for Sn, about 0.1 eV per atom too far below white tin, the metal (against the real difference in Mehl et al., arXiv:2010.07168). So a metal's formation energy can be about 0.1 eV too high for each Sn atom, as our fit to measured intermetallics also finds, with a wide scatter. That changes its energy above the hull only where elemental Sn is a competing phase."], "caution": "Some of these results are doubtful; see the notes after them.", "values": {"sites": {"In1": {"Vzz_1e21_V_per_m2": -7.37, "asymmetry": 0.77, "isotope": "115In", "quadrupole_coupling_size_MHz": 137, "highest_NQR_line_MHz": 21.8}, "In2": {"Vzz_1e21_V_per_m2": -3.08, "asymmetry": 0.35, "isotope": "115In", "quadrupole_coupling_size_MHz": 57.4, "highest_NQR_line_MHz": 9.48}, "In3": {"Vzz_1e21_V_per_m2": -2.7, "asymmetry": 0.28, "isotope": "115In", "quadrupole_coupling_size_MHz": 50.3, "highest_NQR_line_MHz": 8.33}, "In4": {"Vzz_1e21_V_per_m2": -7.95, "asymmetry": 0.52, "isotope": "115In", "quadrupole_coupling_size_MHz": 148, "highest_NQR_line_MHz": 24.2}, "Ga": {"Vzz_1e21_V_per_m2": 3.36, "asymmetry": 0.82, "Vzz_axis": "at 90° to its shortest bond (to In)", "isotope": "69Ga", "quadrupole_coupling_size_MHz": 13.9, "highest_NQR_line_MHz": 7.69}, "Sn1": {"Vzz_1e21_V_per_m2": -7.14, "asymmetry": 0.38}, "Sn2": {"Vzz_1e21_V_per_m2": -7.02, "asymmetry": 0.38}}}, "structure": {"cell": {"a": 14.052, "b": 5.562, "c": 10.069, "beta": 122.63}, "sites": [["In", "2a", 0, 0, 0], ["In", "4i", 0.1535, 0, 0.5403], ["In", "4i", 0.324, 0, 0.0706], ["In", "4i", 0.4101, 0, 0.6663], ["Ga", "2b", 0, 0.5, 0], ["Sn", "4i", 0.0797, 0, 0.7663], ["Sn", "4i", 0.2449, 0, 0.3035]], "relaxed_in": "r²SCAN", "starting_structure": "a calculated one from the Alexandria database"}, "ground_state": {"method": "r²SCAN", "program": "dft", "energy_above_hull_meV_per_atom": 108, "magnetic_order": "none"}, "notes_on_the_results": {"notes": ["At Ga, a coarser mesh of k-points changes the gradient by 5%.", "By Löwdin's projections, Ga's p orbital along the axis of Vzz holds 0.65 electrons, and the two across it 0.70 each on average. These counts move charge from anions to cations, so they compare only between sites with like neighbours, and to about 0.03 electron. In our tests an imbalance of under 0.2 electron followed the gradient poorly.", "At In1, In2, In3, In4, Sn1 and Sn2, a coarser mesh of k-points may change the gradient by up to a quarter, or by 0.04 × 10²¹ V/m² where it is small.", "Where the asymmetry is near 1, Vzz's sign and axis say little."]}, "run_times": {"this_property": ["r²SCAN single point with electric field gradients, 2 runs (12 atoms): 14 s (288 k-points) and 27 s (672 k-points) on 16 vCPUs (AMD EPYC).", "r²SCAN single point (12 atoms, 288 k-points): 23 s on 16 vCPUs (Intel Xeon).", "Together these used 17 vCPU-minutes."]}}